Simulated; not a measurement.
{"formula": "BiIrTe", "space_group": "P2_13", "property": "effective masses", "method": {"name": "r²SCAN without spin–orbit coupling or phonons, as the bare bands' conductivity masses, averaged over each edge's carriers at 300 K", "program": "The DFT code and BoltzTraP2 26.3.1", "known_error": "In our tests against HSE06 with spin–orbit coupling, r²SCAN's mean masses were 8% off for the electrons of 12 semiconductors and 13% off for the holes of nine, which were mostly too light."}, "notes": ["The distance to the next band is the least at one k-point, among the states within 0.1 eV of the edge.", "Spin–orbit coupling on its heavy atoms can change the masses markedly.", "Coordinates of k are in the reciprocal axes of the conventional cell.", "The remaining notes are on the crystal's structure and ground state.", "With spin–orbit coupling a gap in r²SCAN is usually too narrow, so it needn't be nearer the real one than the gap without."], "caution": "The crystal's structure or ground state is in some doubt; see the notes after the results.", "values": {"electron_mass_mₑ": 0.3, "electron_density_of_states_mass_mₑ": 1.1, "effective_density_of_conduction_states_at_300_K_per_cm3": 3e+19, "conduction_bottom_at": "near k = (0.47, 0.47, 0.47)", "distance_to_the_next_conduction_band_eV": 0.0, "hole_mass_mₑ": 0.29, "hole_density_of_states_mass_mₑ": 1.7, "effective_density_of_valence_states_at_300_K_per_cm3": 5.5e+19, "valence_top_at": "near k = (0.33, 0, 0.31)", "distance_to_the_next_valence_band_eV": 0.4}, "structure": {"cell": {"a": 6.568}, "sites": [["Bi", "4a", 0.3688, 0.3688, 0.3688], ["Ir", "4a", 0.0067, 0.0067, 0.0067], ["Te", "4a", 0.6254, 0.6254, 0.6254]], "relaxed_in": "r²SCAN", "starting_structure": "a calculated one from the Alexandria database"}, "ground_state": {"method": "r²SCAN", "program": "dft", "energy_above_hull_meV_per_atom": 0, "magnetic_order": "none"}, "notes_on_the_results": {"notes": ["The remaining notes are on the crystal's structure and ground state.", "Without spin–orbit coupling, a narrow gap in r²SCAN of a compound of Sb, Te, Hg or Tl can be too wide as well as too narrow."]}, "run_times": {"this_property": ["r²SCAN single point with band energies, 2 runs (12 atoms, 5×5×5 k-mesh): 10 s (bands at 1 k-point) and 18 s (bands at 22 k-points) on 4 vCPUs (AMD EPYC).", "r²SCAN single point with band energies, 5 runs (12 atoms, 5×5×5 k-mesh): from 25 s (bands at 135 k-points) to 49 s (bands at 320 k-points) on 16 vCPUs (AMD EPYC), summing to 3.1 min.", "BoltzTraP2, band interpolation and Boltzmann transport (12 atoms, 8 bands, 612 irreducible k-points): 13 s on 4 vCPUs (AMD EPYC).", "Together these used 52 vCPU-minutes."]}}